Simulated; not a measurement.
{"material": "amorphous Ge₀.₇Er₀.₃O₁.₈₅ on GaN", "family": "amorphous insulators on GaN and silicon carbide", "design": {"channel": "GaN", "host": "Ge", "guest": "Er", "share": 0.3, "nitrogen": 0}, "what": "one periodic stack of amorphous Ge₀.₇Er₀.₃O₁.₈₅ and GaN(0001), with two interfaces", "formula": "Er12Ga120Ge28H18N120O83", "method": "Quenched from the melt with the learned potential PET-MAD, and partly relaxed in r²SCAN (our DFT code) with the channel's inner planes held. The barriers use this stack's line-up, HSE06 edges for the channel, and dielectric-dependent PBE0 edges for the vibrating glass. The channel is two mirrored halves, whose backs are capped with hydrogen and face each other across a gap.", "check_against_measurements": {"summary": "Barriers for holes were compared with 18 photoemission values from three groups, mostly of simple oxides on GaN. A change of insulator within one group's values was 0.63 eV off, against 1.03 eV for predicting no change, but among the metal oxides alone it was hardly better than predicting no change. Barriers for electrons failed the same check (1.6 eV off, no better than no change), and oxynitrides, the interface's own dipole and the other properties are unchecked.", "properties": {"barrier for holes": {"bar": "missed, with an error in a change of 0.63 eV, where 0.5 was allowed and predicting no change gives 1.03", "least_change_taken_as_resolved": "0.65 eV"}}, "failed": {"barrier for electrons": "an error in a change of 1.63 eV, against a bar of 0.50 and 1.60 for predicting no change"}}, "known_limit": "Against 12 measured cases on GaN and SiC, ten of this method's conduction edges were within about 0.8 eV, as often high as low. MgO's was about 3 eV too low, and that of an oxide of Al and Ti 1.5 eV too high. So a change in the barrier for electrons between insulators was no better than predicting none. Where our DFT code holds a lanthanide's 4f shell in the core, it uses pslibrary's PAW files with an added f projector. That projector was set by agreement with VASP, so a repeat in VASP isn't wholly independent.", "caveats": ["The learned potential treated Er as Y. DFT has Er with its 4f shell in the core, so the edges leave out any 4f levels.", "By our own rule, a cell is partly crystallised if its cations' strongest Bragg peak is over half a perfect crystal's. Glassy ones have 0.15 to 0.4 of it, and some lie between.", "The hybrid's gaps of these glasses can miss those of real films by about 2 eV either way. Silica's is 9.9 eV against a measured 8.9 (Afanas'ev and Stesmans, 2000), and MgO's barriers on GaN are 2.3 eV for holes and 0.1 for electrons, against a measured 1.2 and 2.8 (Supardan and colleagues, 2019)."], "quench_ps": 13.8, "partly_crystallised": false, "strongest_bragg_peak_of_the_cations": 0.292, "barriers_ev": {"electrons": 1.463, "holes": 1.264}, "r2scan_gap_at_one_k_point_ev": 1.663, "largest_force_left_ev_angstrom": 0.129, "structure_from_learned_potential": {"lattice_angstrom": [[9.567, 5.524, 0.0], [-9.567, 5.524, 0.0], [0.0, 0.0, 47.453]], "sites_fractional": [["Ga", 0.9953, 0.4928, 0.5897], ["Ga", 0.1621, 0.8241, 0.5933], ["Ga", 0.999, 0.9951, 0.5951], ["Ga", 0.1631, 0.3319, 0.5932], ["Ga", 0.3316, 0.6608, 0.5932], ["Ga", 0.3338, 0.1638, 0.5914], ["Ga", 0.5003, 0.4952, 0.5914], ["Ga", 0.6642, 0.8241, 0.5884], ["Ga", 0.4974, 0.9935, 0.5926], ["Ga", 0.6681, 0.3283, 0.5894], ["Ga", 0.8309, 0.6623, 0.5878], ["Ga", 0.8261, 0.1551, 0.5898], ["N", 0.1654, 0.66, 0.5781], ["N", 0.3293, 0.9921, 0.5794], ["N", 0.1629, 0.1634, 0.5801], ["N", 0.3318, 0.4942, 0.5787], ["N", 0.4961, 0.8262, 0.5777], ["N", 0.4998, 0.3293, 0.5766], ["N", 0.6633, 0.6594, 0.5762], ["N", 0.835, 0.9931, 0.5777], ["N", 0.6625, 0.1583, 0.5769], ["N", 0.8319, 0.4957, 0.5759], ["N", 0.0012, 0.8338, 0.5781], ["N", 0.994, 0.3246, 0.5779], ["Ga", 0.1672, 0.6665, 0.5371], ["Ga", 0.3329, 0.9986, 0.5376], ["Ga", 0.1656, 0.1661, 0.5379], ["Ga", 0.3331, 0.4994, 0.5374], ["Ga", 0.4986, 0.8323, 0.5368], ["Ga", 0.4999, 0.3331, 0.5364], ["Ga", 0.6657, 0.6652, 0.5357], ["Ga", 0.8348, 0.9993, 0.5366], ["Ga", 0.6657, 0.1652, 0.5363], ["Ga", 0.8331, 0.4991, 0.5356], ["Ga", 0.0015, 0.8351, 0.5371], ["Ga", 0.9996, 0.3322, 0.5367], ["N", 0.0, 0.5, 0.5231], ["N", 0.1667, 0.8333, 0.5231], ["N", 0.0, 0.0, 0.5231], ["N", 0.1667, 0.3333, 0.5231], ["N", 0.3333, 0.6667, 0.5231], ["N", 0.3333, 0.1667, 0.5231], ["N", 0.5, 0.5, 0.5231], ["N", 0.6667, 0.8333, 0.5231], ["N", 0.5, 0.0, 0.5231], ["N", 0.6667, 0.3333, 0.5231], ["N", 0.8333, 0.6667, 0.5231], ["N", 0.8333, 0.1667, 0.5231], ["Ga", 0.0, 0.5, 0.4818], ["Ga", 0.1667, 0.8333, 0.4818], ["Ga", 0.0, 0.0, 0.4818], ["Ga", 0.1667, 0.3333, 0.4818], ["Ga", 0.3333, 0.6667, 0.4818], ["Ga", 0.3333, 0.1667, 0.4818], ["Ga", 0.5, 0.5, 0.4818], ["Ga", 0.6667, 0.8333, 0.4818], ["Ga", 0.5, 0.0, 0.4818], ["Ga", 0.6667, 0.3333, 0.4818], ["Ga", 0.8333, 0.6667, 0.4818], ["Ga", 0.8333, 0.1667, 0.4818], ["N", 0.1667, 0.6667, 0.4683], ["N", 0.3333, 1.0, 0.4683], ["N", 0.1667, 0.1667, 0.4683], ["N", 0.3333, 0.5, 0.4683], ["N", 0.5, 0.8333, 0.4683], ["N", 0.5, 0.3333, 0.4683], ["N", 0.6667, 0.6667, 0.4683], ["N", 0.8333, 1.0, 0.4683], ["N", 0.6667, 0.1667, 0.4683], ["N", 0.8333, 0.5, 0.4683], ["N", 0.0, 0.8333, 0.4683], ["N", 1.0, 0.3333, 0.4683], ["Ga", 0.1667, 0.6667, 0.4271], ["Ga", 0.3333, 1.0, 0.4271], ["Ga", 0.1667, 0.1667, 0.4271], ["Ga", 0.3333, 0.5, 0.4271], ["Ga", 0.5, 0.8333, 0.4271], ["Ga", 0.5, 0.3333, 0.4271], ["Ga", 0.6667, 0.6667, 0.4271], ["Ga", 0.8333, 1.0, 0.4271], ["Ga", 0.6667, 0.1667, 0.4271], ["Ga", 0.8333, 0.5, 0.4271], ["Ga", 0.0, 0.8333, 0.4271], ["Ga", 1.0, 0.3333, 0.4271], ["N", 0.0, 0.5, 0.4136], ["N", 0.1667, 0.8333, 0.4136], ["N", 0.0, 0.0, 0.4136], ["N", 0.1667, 0.3333, 0.4136], ["N", 0.3333, 0.6667, 0.4136], ["N", 0.3333, 0.1667, 0.4136], ["N", 0.5, 0.5, 0.4136], ["N", 0.6667, 0.8333, 0.4136], ["N", 0.5, 0.0, 0.4136], ["N", 0.6667, 0.3333, 0.4136], ["N", 0.8333, 0.6667, 0.4136], ["N", 0.8333, 0.1667, 0.4136], ["Ga", 0.0, 0.5, 0.3723], ["Ga", 0.1667, 0.8333, 0.3723], ["Ga", 0.0, 0.0, 0.3723], ["Ga", 0.1667, 0.3333, 0.3723], ["Ga", 0.3333, 0.6667, 0.3723], ["Ga", 0.3333, 0.1667, 0.3723], ["Ga", 0.5, 0.5, 0.3723], ["Ga", 0.6667, 0.8333, 0.3723], ["Ga", 0.5, 0.0, 0.3723], ["Ga", 0.6667, 0.3333, 0.3723], ["Ga", 0.8333, 0.6667, 0.3723], ["Ga", 0.8333, 0.1667, 0.3723], ["N", 0.1667, 0.6667, 0.3589], ["N", 0.3333, 1.0, 0.3589], ["N", 0.1667, 0.1667, 0.3589], ["N", 0.3333, 0.5, 0.3589], ["N", 0.5, 0.8333, 0.3589], ["N", 0.5, 0.3333, 0.3589], ["N", 0.6667, 0.6667, 0.3589], ["N", 0.8333, 1.0, 0.3589], ["N", 0.6667, 0.1667, 0.3589], ["N", 0.8333, 0.5, 0.3589], ["N", 0.0, 0.8333, 0.3589], ["N", 1.0, 0.3333, 0.3589], ["H", 0.3333, 1.0, 0.3374], ["H", 0.1667, 0.1667, 0.3374], ["H", 0.3333, 0.5, 0.3374], ["H", 0.5, 0.8333, 0.3374], ["H", 0.6667, 0.6667, 0.3374], ["H", 0.6667, 0.1667, 0.3374], ["H", 0.8333, 0.5, 0.3374], ["H", 0.0, 0.8333, 0.3374], ["H", 1.0, 0.3333, 0.3374], ["Ga", 0.0075, 0.5086, 0.0018], ["Ga", 0.1771, 0.849, 0.997], ["Ga", 0.0109, 0.0078, 0.9999], ["Ga", 0.1721, 0.3366, 0.0042], ["Ga", 0.3339, 0.6697, 0.0021], ["Ga", 0.3375, 0.1746, 0.9986], ["Ga", 0.5054, 0.5049, 0.0006], ["Ga", 0.6724, 0.8362, 0.0009], ["Ga", 0.503, 0.0047, 0.0061], ["Ga", 0.672, 0.3394, 0.9969], ["Ga", 0.8433, 0.6743, 0.9991], ["Ga", 0.8395, 0.1719, 0.9999], ["N", 0.1723, 0.6801, 0.0132], ["N", 0.34, 0.0105, 0.0141], ["N", 0.1731, 0.171, 0.0152], ["N", 0.338, 0.5053, 0.0149], ["N", 0.5049, 0.8379, 0.0141], ["N", 0.5067, 0.3381, 0.0125], ["N", 0.6751, 0.6718, 0.0138], ["N", 0.8388, 0.0044, 0.0126], ["N", 0.6722, 0.1716, 0.0127], ["N", 0.837, 0.5039, 0.0126], ["N", 0.01, 0.8412, 0.0132], ["N", 0.003, 0.3381, 0.0148], ["Ga", 0.1672, 0.6693, 0.0546], ["Ga", 0.332, 0.0011, 0.0552], ["Ga", 0.1675, 0.1662, 0.0555], ["Ga", 0.3344, 0.5006, 0.0556], ["Ga", 0.501, 0.8331, 0.0557], ["Ga", 0.5009, 0.3334, 0.0539], ["Ga", 0.6683, 0.667, 0.0547], ["Ga", 0.8347, 0.0006, 0.0544], ["Ga", 0.6689, 0.1693, 0.0549], ["Ga", 0.833, 0.5005, 0.0541], ["Ga", 0.0016, 0.8342, 0.0542], ["Ga", 0.0001, 0.3338, 0.0554], ["N", 0.0, 0.5, 0.0682], ["N", 0.1667, 0.8333, 0.0682], ["N", 0.0, 0.0, 0.0682], ["N", 0.1667, 0.3333, 0.0682], ["N", 0.3333, 0.6667, 0.0682], ["N", 0.3333, 0.1667, 0.0682], ["N", 0.5, 0.5, 0.0682], ["N", 0.6667, 0.8333, 0.0682], ["N", 0.5, 0.0, 0.0682], ["N", 0.6667, 0.3333, 0.0682], ["N", 0.8333, 0.6667, 0.0682], ["N", 0.8333, 0.1667, 0.0682], ["Ga", 0.0, 0.5, 0.1095], ["Ga", 0.1667, 0.8333, 0.1095], ["Ga", 0.0, 0.0, 0.1095], ["Ga", 0.1667, 0.3333, 0.1095], ["Ga", 0.3333, 0.6667, 0.1095], ["Ga", 0.3333, 0.1667, 0.1095], ["Ga", 0.5, 0.5, 0.1095], ["Ga", 0.6667, 0.8333, 0.1095], ["Ga", 0.5, 0.0, 0.1095], ["Ga", 0.6667, 0.3333, 0.1095], ["Ga", 0.8333, 0.6667, 0.1095], ["Ga", 0.8333, 0.1667, 0.1095], ["N", 0.1667, 0.6667, 0.123], ["N", 0.3333, 1.0, 0.123], ["N", 0.1667, 0.1667, 0.123], ["N", 0.3333, 0.5, 0.123], ["N", 0.5, 0.8333, 0.123], ["N", 0.5, 0.3333, 0.123], ["N", 0.6667, 0.6667, 0.123], ["N", 0.8333, 1.0, 0.123], ["N", 0.6667, 0.1667, 0.123], ["N", 0.8333, 0.5, 0.123], ["N", 0.0, 0.8333, 0.123], ["N", 1.0, 0.3333, 0.123], ["Ga", 0.1667, 0.6667, 0.1642], ["Ga", 0.3333, 1.0, 0.1642], ["Ga", 0.1667, 0.1667, 0.1642], ["Ga", 0.3333, 0.5, 0.1642], ["Ga", 0.5, 0.8333, 0.1642], ["Ga", 0.5, 0.3333, 0.1642], ["Ga", 0.6667, 0.6667, 0.1642], ["Ga", 0.8333, 1.0, 0.1642], ["Ga", 0.6667, 0.1667, 0.1642], ["Ga", 0.8333, 0.5, 0.1642], ["Ga", 0.0, 0.8333, 0.1642], ["Ga", 1.0, 0.3333, 0.1642], ["N", 0.0, 0.5, 0.1777], ["N", 0.1667, 0.8333, 0.1777], ["N", 0.0, 0.0, 0.1777], ["N", 0.1667, 0.3333, 0.1777], ["N", 0.3333, 0.6667, 0.1777], ["N", 0.3333, 0.1667, 0.1777], ["N", 0.5, 0.5, 0.1777], ["N", 0.6667, 0.8333, 0.1777], ["N", 0.5, 0.0, 0.1777], ["N", 0.6667, 0.3333, 0.1777], ["N", 0.8333, 0.6667, 0.1777], ["N", 0.8333, 0.1667, 0.1777], ["Ga", 0.0, 0.5, 0.2189], ["Ga", 0.1667, 0.8333, 0.2189], ["Ga", 0.0, 0.0, 0.2189], ["Ga", 0.1667, 0.3333, 0.2189], ["Ga", 0.3333, 0.6667, 0.2189], ["Ga", 0.3333, 0.1667, 0.2189], ["Ga", 0.5, 0.5, 0.2189], ["Ga", 0.6667, 0.8333, 0.2189], ["Ga", 0.5, 0.0, 0.2189], ["Ga", 0.6667, 0.3333, 0.2189], ["Ga", 0.8333, 0.6667, 0.2189], ["Ga", 0.8333, 0.1667, 0.2189], ["N", 0.1667, 0.6667, 0.2324], ["N", 0.3333, 1.0, 0.2324], ["N", 0.1667, 0.1667, 0.2324], ["N", 0.3333, 0.5, 0.2324], ["N", 0.5, 0.8333, 0.2324], ["N", 0.5, 0.3333, 0.2324], ["N", 0.6667, 0.6667, 0.2324], ["N", 0.8333, 1.0, 0.2324], ["N", 0.6667, 0.1667, 0.2324], ["N", 0.8333, 0.5, 0.2324], ["N", 0.0, 0.8333, 0.2324], ["N", 1.0, 0.3333, 0.2324], ["H", 0.3333, 1.0, 0.2539], ["H", 0.1667, 0.1667, 0.2539], ["H", 0.3333, 0.5, 0.2539], ["H", 0.5, 0.8333, 0.2539], ["H", 0.6667, 0.6667, 0.2539], ["H", 0.6667, 0.1667, 0.2539], ["H", 0.8333, 0.5, 0.2539], ["H", 0.0, 0.8333, 0.2539], ["H", 1.0, 0.3333, 0.2539], ["Ge", 0.0471, 0.056, 0.6695], ["O", 0.5012, 0.5518, 0.7636], ["O", 0.5071, 0.53, 0.9627], ["O", 0.9083, 0.6276, 0.6756], ["Ge", 0.2885, 0.7332, 0.7188], ["O", 0.6888, 0.9334, 0.676], ["O", 0.0825, 0.4064, 0.9175], ["O", 0.047, 0.5046, 0.964], ["O", 0.4336, 0.0056, 0.8547], ["O", 0.4071, 0.0925, 0.7188], ["O", 0.3796, 0.0064, 0.7831], ["Er", 0.5996, 0.8278, 0.7144], ["O", 0.6037, 0.7013, 0.8047], ["O", 0.6076, 0.3081, 0.8127], ["Ge", 0.1843, 0.1922, 0.9435], ["O", 0.3258, 0.1971, 0.9608], ["Er", 0.9264, 0.2888, 0.6585], ["O", 0.1024, 0.4989, 0.6753], ["Ge", 0.4745, 0.4684, 0.6855], ["O", 0.0361, 0.0306, 0.9617], ["O", 0.6722, 0.8202, 0.6273], ["O", 0.9814, 0.9895, 0.7818], ["O", 0.3233, 0.6241, 0.7811], ["Er", 0.2207, 0.0838, 0.7893], ["O", 0.4065, 0.2513, 0.7701], ["Er", 0.8458, 0.9388, 0.9308], ["O", 0.3153, 0.436, 0.6741], ["O", 0.1325, 0.3549, 0.6312], ["O", 0.3953, 0.7082, 0.6965], ["O", 0.8506, 0.7743, 0.9086], ["Ge", 0.5188, 0.3271, 0.6394], ["O", 0.8002, 0.1182, 0.6289], ["Er", 0.8116, 0.4449, 0.7833], ["O", 0.179, 0.5578, 0.7343], ["Ge", 0.116, 0.2903, 0.895], ["Ge", 0.2882, 0.149, 0.7131], ["O", 0.0366, 0.5818, 0.7833], ["O", 0.6077, 0.6362, 0.6928], ["O", 0.8458, 0.863, 0.8345], ["Ge", 0.4529, 0.0361, 0.7497], ["O", 0.381, 0.6323, 0.834], ["O", 0.8391, 0.6616, 0.6264], ["O", 0.8072, 0.2918, 0.6954], ["Ge", 0.9158, 0.6858, 0.9268], ["O", 0.2538, 0.6642, 0.8781], ["O", 0.0695, 0.4557, 0.8353], ["Ge", 0.9931, 0.305, 0.8135], ["O", 0.0402, 0.1336, 0.9168], ["O", 0.3947, 0.4082, 0.8133], ["O", 0.3348, 0.6491, 0.6319], ["Ge", 0.2359, 0.5071, 0.6531], ["O", 0.2223, 0.1097, 0.6795], ["Er", 0.5022, 0.8632, 0.8791], ["O", 0.2545, 0.9172, 0.9616], ["O", 0.6834, 0.0618, 0.8557], ["Ge", 0.7782, 0.1462, 0.8857], ["O", 0.662, 0.3163, 0.628], ["Ge", 0.6957, 0.6525, 0.768], ["Ge", 0.9757, 0.6396, 0.6419], ["Er", 0.939, 0.9968, 0.7352], ["O", 0.7448, 0.7913, 0.7452], ["O", 0.7922, 0.6311, 0.7934], ["O", 0.448, 0.6522, 0.9148], ["O", 0.1314, 0.784, 0.6313], ["Ge", 0.4999, 0.6718, 0.9496], ["O", 0.381, 0.874, 0.9166], ["Ge", 0.4216, 0.5752, 0.8014], ["O", 0.7214, 0.9927, 0.7994], ["O", 0.8278, 0.2826, 0.8088], ["O", 0.0089, 0.1786, 0.6826], ["O", 0.9553, 0.2362, 0.8765], ["Ge", 0.6522, 0.9582, 0.6418], ["O", 0.1665, 0.0907, 0.74], ["Ge", 0.2607, 0.9276, 0.9242], ["O", 0.3588, 0.1876, 0.6293], ["Ge", 0.3366, 0.0863, 0.862], ["O", 0.1534, 0.3195, 0.9647], ["O", 0.2703, 0.0497, 0.8989], ["O", 0.527, 0.4877, 0.6298], ["O", 0.6311, 0.1685, 0.7535], ["O", 0.6551, 0.826, 0.9613], ["Er", 0.6117, 0.0976, 0.8152], ["O", 0.536, 0.3558, 0.6761], ["Er", 0.7829, 0.756, 0.6611], ["O", 0.5101, 0.9699, 0.6308], ["O", 0.6822, 0.3156, 0.9596], ["Er", 0.2194, 0.642, 0.9235], ["O", 0.7845, 0.0633, 0.7309], ["O", 0.9366, 0.909, 0.6917], ["O", 0.6, 0.4304, 0.9136], ["Ge", 0.2268, 0.5408, 0.8528], ["O", 0.9874, 0.9792, 0.6357], ["Ge", 0.5209, 0.377, 0.8303], ["O", 0.2762, 0.3197, 0.9152], ["O", 0.227, 0.0642, 0.8342], ["Er", 0.9849, 0.5374, 0.7083], ["Ge", 0.013, 0.3428, 0.9511], ["O", 0.599, 0.7313, 0.8689], ["O", 0.8794, 0.5156, 0.9204], ["Ge", 0.4921, 0.3949, 0.7503], ["Ge", 0.7074, 0.3701, 0.9243], ["O", 0.7119, 0.2438, 0.9025], ["O", 0.0982, 0.3553, 0.7826], ["O", 0.6331, 0.538, 0.8483], ["O", 0.1004, 0.7619, 0.9194], ["O", 0.3943, 0.3497, 0.7182], ["Ge", 0.6809, 0.7169, 0.8391], ["O", 0.8649, 0.1887, 0.9606], ["O", 0.2435, 0.405, 0.8698], ["O", 0.6763, 0.4867, 0.7476], ["O", 0.4416, 0.2799, 0.8619], ["O", 0.1523, 0.7609, 0.7134], ["Ge", 0.7777, 0.2178, 0.7292], ["Ge", 0.1464, 0.5272, 0.7707], ["O", 0.8898, 0.3781, 0.7458], ["O", 0.9962, 0.1561, 0.8246], ["O", 0.964, 0.4843, 0.6285], ["O", 0.4399, 0.8747, 0.7385], ["Ge", 0.8723, 0.9932, 0.8089], ["Er", 0.4789, 0.4855, 0.89], ["O", 0.3523, 0.6762, 0.9637], ["O", 0.8816, 0.7101, 0.9619], ["O", 0.7145, 0.9931, 0.9064]]}, "structure_after_r2scan": {"lattice_angstrom": [[9.567, 5.524, 0.0], [-9.567, 5.524, 0.0], [0.0, 0.0, 47.453]], "sites_fractional": [["Ga", 0.994, 0.4942, 0.5899], ["Ga", 0.1606, 0.8244, 0.5932], ["Ga", 0.9966, 0.9946, 0.5953], ["Ga", 0.1609, 0.333, 0.5931], ["Ga", 0.3304, 0.6608, 0.5932], ["Ga", 0.3319, 0.1642, 0.5916], ["Ga", 0.4988, 0.4951, 0.5911], ["Ga", 0.663, 0.8243, 0.5887], ["Ga", 0.4959, 0.9938, 0.5921], ["Ga", 0.6659, 0.3285, 0.5898], ["Ga", 0.8291, 0.663, 0.5881], ["Ga", 0.8248, 0.1556, 0.5898], ["N", 0.1646, 0.6605, 0.5781], ["N", 0.3278, 0.9928, 0.5794], ["N", 0.1608, 0.1636, 0.5804], ["N", 0.3303, 0.4945, 0.5786], ["N", 0.4951, 0.8262, 0.5777], ["N", 0.4981, 0.329, 0.5766], ["N", 0.6621, 0.6601, 0.5762], ["N", 0.8335, 0.9934, 0.5778], ["N", 0.6613, 0.1593, 0.577], ["N", 0.8299, 0.4964, 0.5761], ["N", 0.9995, 0.8341, 0.5782], ["N", 0.992, 0.3257, 0.5779], ["Ga", 0.1671, 0.6665, 0.5371], ["Ga", 0.3326, 0.9988, 0.5376], ["Ga", 0.1652, 0.1661, 0.538], ["Ga", 0.3329, 0.4995, 0.5373], ["Ga", 0.4985, 0.8322, 0.5368], ["Ga", 0.4998, 0.3331, 0.5364], ["Ga", 0.6656, 0.6654, 0.5357], ["Ga", 0.8347, 0.9994, 0.5367], ["Ga", 0.6657, 0.1656, 0.5364], ["Ga", 0.8328, 0.4992, 0.5358], ["Ga", 0.0011, 0.8351, 0.5371], ["Ga", 0.9992, 0.3325, 0.5367], ["N", 0.0, 0.5, 0.5231], ["N", 0.1667, 0.8333, 0.5231], ["N", 0.0, 0.0, 0.5231], ["N", 0.1667, 0.3333, 0.5231], ["N", 0.3333, 0.6667, 0.5231], ["N", 0.3333, 0.1667, 0.5231], ["N", 0.5, 0.5, 0.5231], ["N", 0.6667, 0.8333, 0.5231], ["N", 0.5, 0.0, 0.5231], ["N", 0.6667, 0.3333, 0.5231], ["N", 0.8333, 0.6667, 0.5231], ["N", 0.8333, 0.1667, 0.5231], ["Ga", 0.0, 0.5, 0.4818], ["Ga", 0.1667, 0.8333, 0.4818], ["Ga", 0.0, 0.0, 0.4818], ["Ga", 0.1667, 0.3333, 0.4818], ["Ga", 0.3333, 0.6667, 0.4818], ["Ga", 0.3333, 0.1667, 0.4818], ["Ga", 0.5, 0.5, 0.4818], ["Ga", 0.6667, 0.8333, 0.4818], ["Ga", 0.5, 0.0, 0.4818], ["Ga", 0.6667, 0.3333, 0.4818], ["Ga", 0.8333, 0.6667, 0.4818], ["Ga", 0.8333, 0.1667, 0.4818], ["N", 0.1667, 0.6667, 0.4683], ["N", 0.3333, 1.0, 0.4683], ["N", 0.1667, 0.1667, 0.4683], ["N", 0.3333, 0.5, 0.4683], ["N", 0.5, 0.8333, 0.4683], ["N", 0.5, 0.3333, 0.4683], ["N", 0.6667, 0.6667, 0.4683], ["N", 0.8333, 1.0, 0.4683], ["N", 0.6667, 0.1667, 0.4683], ["N", 0.8333, 0.5, 0.4683], ["N", 0.0, 0.8333, 0.4683], ["N", 1.0, 0.3333, 0.4683], ["Ga", 0.1667, 0.6667, 0.4271], ["Ga", 0.3333, 1.0, 0.4271], ["Ga", 0.1667, 0.1667, 0.4271], ["Ga", 0.3333, 0.5, 0.4271], ["Ga", 0.5, 0.8333, 0.4271], ["Ga", 0.5, 0.3333, 0.4271], ["Ga", 0.6667, 0.6667, 0.4271], ["Ga", 0.8333, 1.0, 0.4271], ["Ga", 0.6667, 0.1667, 0.4271], ["Ga", 0.8333, 0.5, 0.4271], ["Ga", 0.0, 0.8333, 0.4271], ["Ga", 1.0, 0.3333, 0.4271], ["N", 0.0, 0.5, 0.4136], ["N", 0.1667, 0.8333, 0.4136], ["N", 0.0, 0.0, 0.4136], ["N", 0.1667, 0.3333, 0.4136], ["N", 0.3333, 0.6667, 0.4136], ["N", 0.3333, 0.1667, 0.4136], ["N", 0.5, 0.5, 0.4136], ["N", 0.6667, 0.8333, 0.4136], ["N", 0.5, 0.0, 0.4136], ["N", 0.6667, 0.3333, 0.4136], ["N", 0.8333, 0.6667, 0.4136], ["N", 0.8333, 0.1667, 0.4136], ["Ga", 0.0, 0.5, 0.3723], ["Ga", 0.1667, 0.8333, 0.3723], ["Ga", 0.0, 0.0, 0.3723], ["Ga", 0.1667, 0.3333, 0.3723], ["Ga", 0.3333, 0.6667, 0.3723], ["Ga", 0.3333, 0.1667, 0.3723], ["Ga", 0.5, 0.5, 0.3723], ["Ga", 0.6667, 0.8333, 0.3723], ["Ga", 0.5, 0.0, 0.3723], ["Ga", 0.6667, 0.3333, 0.3723], ["Ga", 0.8333, 0.6667, 0.3723], ["Ga", 0.8333, 0.1667, 0.3723], ["N", 0.1667, 0.6667, 0.3589], ["N", 0.3333, 1.0, 0.3589], ["N", 0.1667, 0.1667, 0.3589], ["N", 0.3333, 0.5, 0.3589], ["N", 0.5, 0.8333, 0.3589], ["N", 0.5, 0.3333, 0.3589], ["N", 0.6667, 0.6667, 0.3589], ["N", 0.8333, 1.0, 0.3589], ["N", 0.6667, 0.1667, 0.3589], ["N", 0.8333, 0.5, 0.3589], ["N", 0.0, 0.8333, 0.3589], ["N", 1.0, 0.3333, 0.3589], ["H", 0.3333, 1.0, 0.3374], ["H", 0.1667, 0.1667, 0.3374], ["H", 0.3333, 0.5, 0.3374], ["H", 0.5, 0.8333, 0.3374], ["H", 0.6667, 0.6667, 0.3374], ["H", 0.6667, 0.1667, 0.3374], ["H", 0.8333, 0.5, 0.3374], ["H", 0.0, 0.8333, 0.3374], ["H", 1.0, 0.3333, 0.3374], ["Ga", 0.005, 0.5082, 0.0015], ["Ga", 0.1745, 0.8471, 0.9968], ["Ga", 0.0088, 0.0066, 0.9993], ["Ga", 0.1707, 0.3361, 0.0036], ["Ga", 0.3317, 0.6692, 0.0019], ["Ga", 0.3353, 0.1743, 0.9977], ["Ga", 0.5041, 0.5045, 0.0004], ["Ga", 0.6701, 0.8352, 0.0004], ["Ga", 0.5008, 0.0038, 0.0056], ["Ga", 0.6705, 0.3391, 0.9964], ["Ga", 0.8421, 0.6732, 0.9993], ["Ga", 0.8377, 0.1712, 0.9995], ["N", 0.1701, 0.6788, 0.0133], ["N", 0.3379, 0.01, 0.0137], ["N", 0.1713, 0.1705, 0.0147], ["N", 0.3362, 0.5047, 0.0147], ["N", 0.5034, 0.8373, 0.0139], ["N", 0.5046, 0.3371, 0.0122], ["N", 0.6739, 0.6716, 0.0136], ["N", 0.8369, 0.0034, 0.0123], ["N", 0.6707, 0.1713, 0.0123], ["N", 0.835, 0.5023, 0.0128], ["N", 0.0087, 0.8411, 0.0132], ["N", 0.0018, 0.3376, 0.0144], ["Ga", 0.1668, 0.6691, 0.0545], ["Ga", 0.3317, 0.0012, 0.0549], ["Ga", 0.1673, 0.1663, 0.0551], ["Ga", 0.3341, 0.5003, 0.0554], ["Ga", 0.5008, 0.8331, 0.0555], ["Ga", 0.5004, 0.3332, 0.0537], ["Ga", 0.6682, 0.667, 0.0546], ["Ga", 0.8345, 0.0005, 0.0541], ["Ga", 0.6687, 0.1693, 0.0546], ["Ga", 0.8327, 0.5002, 0.0541], ["Ga", 0.0016, 0.8344, 0.0541], ["Ga", 0.0, 0.3338, 0.0552], ["N", 0.0, 0.5, 0.0682], ["N", 0.1667, 0.8333, 0.0682], ["N", 0.0, 0.0, 0.0682], ["N", 0.1667, 0.3333, 0.0682], ["N", 0.3333, 0.6667, 0.0682], ["N", 0.3333, 0.1667, 0.0682], ["N", 0.5, 0.5, 0.0682], ["N", 0.6667, 0.8333, 0.0682], ["N", 0.5, 0.0, 0.0682], ["N", 0.6667, 0.3333, 0.0682], ["N", 0.8333, 0.6667, 0.0682], ["N", 0.8333, 0.1667, 0.0682], ["Ga", 0.0, 0.5, 0.1095], ["Ga", 0.1667, 0.8333, 0.1095], ["Ga", 0.0, 0.0, 0.1095], ["Ga", 0.1667, 0.3333, 0.1095], ["Ga", 0.3333, 0.6667, 0.1095], ["Ga", 0.3333, 0.1667, 0.1095], ["Ga", 0.5, 0.5, 0.1095], ["Ga", 0.6667, 0.8333, 0.1095], ["Ga", 0.5, 0.0, 0.1095], ["Ga", 0.6667, 0.3333, 0.1095], ["Ga", 0.8333, 0.6667, 0.1095], ["Ga", 0.8333, 0.1667, 0.1095], ["N", 0.1667, 0.6667, 0.123], ["N", 0.3333, 1.0, 0.123], ["N", 0.1667, 0.1667, 0.123], ["N", 0.3333, 0.5, 0.123], ["N", 0.5, 0.8333, 0.123], ["N", 0.5, 0.3333, 0.123], ["N", 0.6667, 0.6667, 0.123], ["N", 0.8333, 1.0, 0.123], ["N", 0.6667, 0.1667, 0.123], ["N", 0.8333, 0.5, 0.123], ["N", 0.0, 0.8333, 0.123], ["N", 1.0, 0.3333, 0.123], ["Ga", 0.1667, 0.6667, 0.1642], ["Ga", 0.3333, 1.0, 0.1642], ["Ga", 0.1667, 0.1667, 0.1642], ["Ga", 0.3333, 0.5, 0.1642], ["Ga", 0.5, 0.8333, 0.1642], ["Ga", 0.5, 0.3333, 0.1642], ["Ga", 0.6667, 0.6667, 0.1642], ["Ga", 0.8333, 1.0, 0.1642], ["Ga", 0.6667, 0.1667, 0.1642], ["Ga", 0.8333, 0.5, 0.1642], ["Ga", 0.0, 0.8333, 0.1642], ["Ga", 1.0, 0.3333, 0.1642], ["N", 0.0, 0.5, 0.1777], ["N", 0.1667, 0.8333, 0.1777], ["N", 0.0, 0.0, 0.1777], ["N", 0.1667, 0.3333, 0.1777], ["N", 0.3333, 0.6667, 0.1777], ["N", 0.3333, 0.1667, 0.1777], ["N", 0.5, 0.5, 0.1777], ["N", 0.6667, 0.8333, 0.1777], ["N", 0.5, 0.0, 0.1777], ["N", 0.6667, 0.3333, 0.1777], ["N", 0.8333, 0.6667, 0.1777], ["N", 0.8333, 0.1667, 0.1777], ["Ga", 0.0, 0.5, 0.2189], ["Ga", 0.1667, 0.8333, 0.2189], ["Ga", 0.0, 0.0, 0.2189], ["Ga", 0.1667, 0.3333, 0.2189], ["Ga", 0.3333, 0.6667, 0.2189], ["Ga", 0.3333, 0.1667, 0.2189], ["Ga", 0.5, 0.5, 0.2189], ["Ga", 0.6667, 0.8333, 0.2189], ["Ga", 0.5, 0.0, 0.2189], ["Ga", 0.6667, 0.3333, 0.2189], ["Ga", 0.8333, 0.6667, 0.2189], ["Ga", 0.8333, 0.1667, 0.2189], ["N", 0.1667, 0.6667, 0.2324], ["N", 0.3333, 1.0, 0.2324], ["N", 0.1667, 0.1667, 0.2324], ["N", 0.3333, 0.5, 0.2324], ["N", 0.5, 0.8333, 0.2324], ["N", 0.5, 0.3333, 0.2324], ["N", 0.6667, 0.6667, 0.2324], ["N", 0.8333, 1.0, 0.2324], ["N", 0.6667, 0.1667, 0.2324], ["N", 0.8333, 0.5, 0.2324], ["N", 0.0, 0.8333, 0.2324], ["N", 1.0, 0.3333, 0.2324], ["H", 0.3333, 1.0, 0.2539], ["H", 0.1667, 0.1667, 0.2539], ["H", 0.3333, 0.5, 0.2539], ["H", 0.5, 0.8333, 0.2539], ["H", 0.6667, 0.6667, 0.2539], ["H", 0.6667, 0.1667, 0.2539], ["H", 0.8333, 0.5, 0.2539], ["H", 0.0, 0.8333, 0.2539], ["H", 1.0, 0.3333, 0.2539], ["Ge", 0.0329, 0.0559, 0.6698], ["O", 0.4804, 0.5471, 0.7647], ["O", 0.4997, 0.5264, 0.9627], ["O", 0.9033, 0.63, 0.676], ["Ge", 0.28, 0.7303, 0.7185], ["O", 0.6769, 0.932, 0.6764], ["O", 0.0805, 0.4099, 0.9173], ["O", 0.044, 0.5055, 0.9636], ["O", 0.4205, 0.0022, 0.854], ["O", 0.3914, 0.0898, 0.7196], ["O", 0.3728, 0.0042, 0.7825], ["Er", 0.5897, 0.8242, 0.7138], ["O", 0.5912, 0.7006, 0.8047], ["O", 0.5961, 0.312, 0.8119], ["Ge", 0.1773, 0.1892, 0.9427], ["O", 0.3162, 0.1868, 0.9598], ["Er", 0.9193, 0.2956, 0.6575], ["O", 0.0965, 0.5011, 0.675], ["Ge", 0.4657, 0.467, 0.6871], ["O", 0.0271, 0.0282, 0.9609], ["O", 0.6717, 0.8226, 0.6278], ["O", 0.9659, 0.9856, 0.7827], ["O", 0.3132, 0.6342, 0.7807], ["Er", 0.2026, 0.0614, 0.7886], ["O", 0.3757, 0.2439, 0.7721], ["Er", 0.8359, 0.946, 0.9305], ["O", 0.3092, 0.4317, 0.6734], ["O", 0.1263, 0.3602, 0.6305], ["O", 0.3868, 0.7008, 0.6968], ["O", 0.8473, 0.7839, 0.9103], ["Ge", 0.5151, 0.3297, 0.64], ["O", 0.7979, 0.121, 0.629], ["Er", 0.8006, 0.4489, 0.7829], ["O", 0.1659, 0.557, 0.7344], ["Ge", 0.1056, 0.2894, 0.8945], ["Ge", 0.2708, 0.144, 0.714], ["O", 0.0233, 0.5891, 0.7829], ["O", 0.6004, 0.6369, 0.6927], ["O", 0.8305, 0.8651, 0.8353], ["Ge", 0.446, 0.0337, 0.7492], ["O", 0.3636, 0.6349, 0.8335], ["O", 0.8359, 0.667, 0.6267], ["O", 0.8053, 0.295, 0.6948], ["Ge", 0.9122, 0.6897, 0.9265], ["O", 0.2466, 0.6647, 0.8791], ["O", 0.0551, 0.4597, 0.8361], ["Ge", 0.9811, 0.3101, 0.8139], ["O", 0.0295, 0.1345, 0.9166], ["O", 0.3842, 0.4148, 0.8145], ["O", 0.3323, 0.6487, 0.632], ["Ge", 0.2312, 0.5076, 0.6534], ["O", 0.2079, 0.1089, 0.6801], ["Er", 0.4921, 0.868, 0.8784], ["O", 0.247, 0.907, 0.9609], ["O", 0.6715, 0.0667, 0.8555], ["Ge", 0.7662, 0.1482, 0.8857], ["O", 0.6578, 0.3172, 0.6285], ["Ge", 0.6764, 0.6504, 0.7699], ["Ge", 0.9718, 0.6437, 0.6423], ["Er", 0.9198, 0.987, 0.7368], ["O", 0.7259, 0.7861, 0.7458], ["O", 0.7836, 0.6334, 0.7933], ["O", 0.4364, 0.6449, 0.915], ["O", 0.1281, 0.7848, 0.6311], ["Ge", 0.494, 0.6685, 0.9494], ["O", 0.3751, 0.8739, 0.9156], ["Ge", 0.406, 0.5776, 0.8013], ["O", 0.7094, 0.9964, 0.7999], ["O", 0.8158, 0.2874, 0.8082], ["O", 0.9982, 0.1839, 0.6798], ["O", 0.9435, 0.2376, 0.8767], ["Ge", 0.6497, 0.9605, 0.642], ["O", 0.1451, 0.0792, 0.7402], ["Ge", 0.2539, 0.9259, 0.9235], ["O", 0.3559, 0.19, 0.6295], ["Ge", 0.3247, 0.0841, 0.8613], ["O", 0.1506, 0.3184, 0.9641], ["O", 0.2609, 0.0474, 0.8984], ["O", 0.5265, 0.4898, 0.6293], ["O", 0.6221, 0.1694, 0.7521], ["O", 0.6515, 0.8233, 0.9607], ["Er", 0.6047, 0.104, 0.8152], ["O", 0.5289, 0.3573, 0.6767], ["Er", 0.7754, 0.7546, 0.6614], ["O", 0.5082, 0.971, 0.6303], ["O", 0.676, 0.3207, 0.9588], ["Er", 0.2172, 0.6451, 0.9238], ["O", 0.7833, 0.0695, 0.7309], ["O", 0.9191, 0.9105, 0.6922], ["O", 0.588, 0.4323, 0.9126], ["Ge", 0.2139, 0.5421, 0.8533], ["O", 0.9797, 0.9754, 0.6361], ["Ge", 0.5083, 0.3784, 0.8302], ["O", 0.2675, 0.3143, 0.9139], ["O", 0.2151, 0.0594, 0.8333], ["Er", 0.9793, 0.5373, 0.7076], ["Ge", 0.011, 0.344, 0.9507], ["O", 0.5792, 0.7311, 0.8685], ["O", 0.8691, 0.519, 0.9181], ["Ge", 0.4695, 0.3874, 0.7526], ["Ge", 0.6981, 0.375, 0.9234], ["O", 0.6991, 0.2457, 0.9019], ["O", 0.0879, 0.3646, 0.7833], ["O", 0.6191, 0.5387, 0.8489], ["O", 0.0951, 0.7602, 0.918], ["O", 0.3802, 0.3456, 0.7192], ["Ge", 0.6665, 0.7174, 0.8397], ["O", 0.8615, 0.1896, 0.9601], ["O", 0.2316, 0.4041, 0.8692], ["O", 0.6528, 0.4788, 0.75], ["O", 0.4281, 0.2772, 0.8614], ["O", 0.1455, 0.7596, 0.7121], ["Ge", 0.7726, 0.2222, 0.7289], ["Ge", 0.1351, 0.5353, 0.7712], ["O", 0.8767, 0.3856, 0.7452], ["O", 0.9829, 0.1603, 0.8246], ["O", 0.9567, 0.4871, 0.6284], ["O", 0.4344, 0.8751, 0.7369], ["Ge", 0.8598, 0.9957, 0.8097], ["Er", 0.4627, 0.4812, 0.8895], ["O", 0.3497, 0.6791, 0.9635], ["O", 0.8851, 0.7017, 0.9624], ["O", 0.7024, 0.9931, 0.9058]]}, "definitions": "The barrier for holes is the channel's valence edge less the insulator's, and that for electrons is the insulator's conduction edge less the channel's. By our own rule, the glass's valence edge passes over one filled level for every 20 anions, which in oxides usually puts it 0.2 to 0.7 eV under the highest, and with nitrogen can put it further. Its conduction edge passes over up to as many empty levels that are spread over fewer than ten atoms.", "run_times": ["r²SCAN and HSE06 on the channel's crystal in our DFT code (4 atoms): 11 s on 16 vCPUs (Intel Xeon).", "melt, quench and vibrations of the glass with PET-MAD, 6 runs (114 atoms): 1,905 to 2,795 s each on 4 vCPUs (AMD EPYC).", "r²SCAN relaxation of the glass in our DFT code, 6 runs (114 atoms): 158 to 923 s each on 16 vCPUs (AMD EPYC, Intel Xeon).", "levels of the glass in our DFT code, once with HSE06 and twice with dielectric-dependent PBE0, 6 runs (114 atoms): 340 to 651 s each on 16 vCPUs (AMD EPYC, Intel Xeon).", "melt and quench of the insulator on the channel with PET-MAD, 10 runs (291 atoms): 856 to 1,694 s each on 16 vCPUs (AMD EPYC, Intel Xeon).", "r²SCAN relaxation of the stack in our DFT code, 10 runs (381 atoms): 420 to 1,597 s each on 16 vCPUs (AMD EPYC, Intel Xeon)."]}